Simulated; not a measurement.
{"formula": "SrTiSiO5", "space_group": "C2/c", "property": "point defect", "of": {"defect": "O vacancy", "site": ["O", "8f", 0.1892, 0.4262, 0.9047]}, "method": {"name": "DD-RSH-CAM supercell at one k-point, with the atoms held where r²SCAN left them after a search in PBEsol, and corrected for its size", "program": "VASP 6.6.1, with our DFT code for the band gap and the permittivities, and pydefect 0.10.1 for the correction", "known_error": "Seven anion vacancies' levels were 0.2 eV from measured ones on average."}, "notes": ["VASP then ran DD-RSH-CAM on four of the defect's structures and on the perfect cell, with the atoms held. Those are the states that were stable in r²SCAN or might become so, and the hybrid hasn't tested any other charge. The valence-band top is the perfect cell's highest level, moved by r²SCAN's step from its k-point to the true top, and the gap of 6.1 eV is DD-RSH-CAM's by our DFT code. DD-RSH-CAM's share of exact exchange falls from 100% at short range to 24% at long range, which is the inverse of the crystal's electronic permittivity, and is half way between at 0.3 Å. Where a band edge is made of d levels whose shell isn't full, DD-RSH-CAM's gap can be far too wide: by 1 to 3 eV in the monoxides from MnO to NiO (Liu et al., 2020, J. Phys.: Condens. Matter 32, 015502). In our tests it is 0.7 eV too wide in TiO₂, whose shell is empty, and in LiCoO₂, whose cobalt has no moment, it is 6.5 eV where HSE06 gives 4.2.", "Only the nearest neighbours are listed, so longer bonds may be left out.", "The remaining notes are on the crystal's structure and ground state.", "In a wide-gap oxide of Ti, V, Nb, Ta, Mo or W, the gap in r²SCAN is typically 0 to 15% below the measured edge of absorption, by our tests."], "caution": "Some of these results are doubtful; see the notes after them.", "values": {"host_band_gap_eV": 6.15, "stable_charges": null, "transition_levels": [{"charges": "+2/+1", "above_valence_band_eV": null, "below_conduction_band_eV": null}, {"charges": "+1/0", "above_valence_band_eV": null, "below_conduction_band_eV": null}]}, "structure": {"cell": {"a": 6.701, "b": 8.917, "c": 7.115, "beta": 113.64}, "sites": [["Sr", "4e", 0, 0.3314, 0.25], ["Ti", "4a", 0, 0, 0], ["Si", "4e", 0, 0.6858, 0.25], ["O", "4e", 0, 0.0611, 0.25], ["O", "8f", 0.0929, 0.2091, 0.6133], ["O", "8f", 0.1892, 0.4262, 0.9047]], "relaxed_in": "r²SCAN", "starting_structure": "a calculated one from the Alexandria database"}, "ground_state": {"method": "r²SCAN", "program": "our DFT code", "energy_above_hull_meV_per_atom": 4, "magnetic_order": "none"}, "notes_on_the_results": {"notes": ["Charges from +2 to 0 were calculated, in a supercell of 80 atoms whose images lie 10.0 Å apart. There, at one mean-value k-point, away from Γ, VASP relaxed ten defect structures with PBEsol, and then, with r²SCAN, the best at each charge that the defect held. A relaxation stops, often at its first step in the second functional, once it is predicted to gain under 4 meV more in the first or 8 meV in the second, and that gain is counted. One that runs out of steps may have up to 50 meV left. The size correction (after Kumagai and Oba) uses a static permittivity of 15 to over 200 by axis. Of three sites it is on the one that is lowest at a charge of +2, by 0.05 and 2.35 eV in PBEsol. Its other charges were started only there, and on another site its levels may differ.", "The study in r²SCAN has these doubts. An electron traps itself beside it by 0.79 eV, and in the perfect crystal by 0.64 eV, so the defect hardly binds it, and the energy and levels at a charge of +1 aren't counted. The hybrid ran only on its structures, so a level beside a charge of +1 isn't settled here either.", "As the Fermi level rises through the gap, the defect's charge seems to go from +2 to +1, then 0. (+2/+1) isn't settled, and came out 4.51 eV above the valence-band top and 1.64 eV below the conduction-band bottom. (+1/0) isn't settled: at a charge of 0, a further electron may well be held like the one before it, but this method can't show by how much. It isn't known whether the defect can turn negative.", "Counting from the valence-band top, the study from r²SCAN's energies, in HSE06's gap of 4.5 eV, has (+2/+1) at 3.74 eV; (+1/0) not settled. That puts (+2/+1) 0.78 eV below HSE06's conduction-band bottom. That study's energy at a charge of +1 isn't plain r²SCAN's, whose self-interaction tends to spread a carrier. The trapped electron's energy is taken from its orbital, as calculated in the same structure without that carrier. Not all of that study's levels are settled.", "At a charge of +2, one Si atom nearby moves 1.0 Å away from the site, and then has 4 O at 1.61 to 1.72 Å. At a charge of +1, with one unpaired electron and 93% of the atoms' spin on one Ti, one Si atom nearby moves 1.0 Å away from the site, and then has 4 O at 1.61 to 1.71 Å.", "At a charge of +1, DD-RSH-CAM leaves a force of 0.9 eV/Å, net of any in the perfect cell, on an atom, so that state might gain up to some tenths of an eV by relaxing. With self-interaction taken out, the study in r²SCAN traps an electron 0.78 eV from the conduction-band bottom, at a charge of +1. Methods can differ by half an eV or more on such a carrier, even on one structure.", "These further numbers aren't settled. By DD-RSH-CAM's own states, at +2, +1 and 0, (+1/0) lies 0.18 eV inside the conduction band."]}, "run_times": {"this_property": ["Our DFT code, r²SCAN DFPT permittivity and Born charges with their ground state (16 atoms, 48 k-points, further k-points of its own for the field's response): 12 s on 16 vCPUs (AMD EPYC).", "Our DFT code, RPA@r²SCAN dielectric matrix at one q-point with its ground state (16 atoms, 3 k-points, 812 empty bands, 150 eV screening cutoff): 13 s on 16 vCPUs (AMD EPYC).", "Our DFT code, DD-RSH-CAM single point (16 atoms, 30 k-points): 26 s on 16 vCPUs (AMD EPYC).", "Our DFT code, DD-RSH-CAM's screened stand-in single point with band energies (16 atoms, 30 k-points, bands at 5 k-points): 56 s on 16 vCPUs (AMD EPYC).", "Our DFT code, r²SCAN single point (16 atoms, 48 k-points): 9 s on 4 vCPUs (AMD EPYC).", "Our DFT code, HSE06 single point with band energies (16 atoms, 30 k-points, bands at 5 k-points): 71 s on 16 vCPUs (AMD EPYC).", "Our DFT code, r²SCAN single point with band energies (16 atoms, 120 k-points, bands at 4 k-points): 14 s on 4 vCPUs (AMD EPYC).", "Our DFT code, r²SCAN DFPT Γ-point phonons, permittivity and Born charges with their ground state (16 atoms, 48 k-points, further k-points of its own for the field's response): 31 s on 16 vCPUs (AMD EPYC).", "Our DFT code, r²SCAN DFPT Γ-point phonons with their ground state (16 atoms, 192 k-points): 63 s on 16 vCPUs (AMD EPYC).", "pydefect, finite-size charge corrections, 14 runs: 3 to 14 s each on 4 vCPUs, summing to 64 s.", "Its runs, timed or not, include those on the perfect crystal, and the semilocal search for the defect's structures."]}}